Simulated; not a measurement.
{"formula": "Sr3Ga2N4", "space_group": "C2/c", "property": "band gap under pressure", "method": {"name": "r²SCAN, from cells of slightly less and more volume with the shape and atoms relaxed, at 0 K", "program": "dft", "known_error": "In our tests of r²SCAN on nine mostly stiff crystals without moments, the gap's dE/d ln V was on average 1.0 eV from the measured one and its dE/dP 7 meV per GPa, though a soft crystal's error per GPa can be many times that."}, "notes": ["The remaining notes are on the crystal's structure and ground state.", "The gap in r²SCAN is typically 20 to 30% too narrow, by our tests."], "values": {"gap_slope_with_pressure_meV_per_GPa": 55.6, "gap_slope_with_log_volume_eV": -5.45, "least_direct_gap_slope_with_log_volume_eV": -5.45, "hydrostatic_bulk_modulus_GPa": 98.0}, "structure": {"cell": {"a": 11.239, "b": 8.712, "c": 5.76, "beta": 92.54}, "sites": [["Sr", "4e", 0, 0.1023, 0.25], ["Sr", "8f", 0.121, 0.3637, 0.5571], ["Ga", "8f", 0.2055, 0.1184, 0.9175], ["N", "8f", 0.1245, 0.3171, 0.0195], ["N", "8f", 0.1652, 0.073, 0.5866]], "relaxed_in": "r²SCAN", "starting_structure": "a calculated one from the Alexandria database"}, "ground_state": {"method": "r²SCAN", "program": "dft", "energy_above_hull_meV_per_atom": 12, "band_gap_eV": 2.15, "magnetic_order": "none"}, "notes_on_the_results": {"notes": ["With 2% less and more volume (steps of 0.02 in ln V), and the shape and atoms relaxed, the pressure changes by +2.06 and −1.86 GPa, which is a bulk modulus of 98.0 GPa. Each 1% of volume changes a by 0.32%, b by 0.30% and c by 0.38%, and the angles too.", "The r²SCAN gap changes by +109 meV when squeezed and by −109 meV when stretched, so dE/d ln V is −5.45 eV and dE/dP is 55.6 meV per GPa.", "The gap stays direct, so the least direct gap has nearly the same slope.", "The remaining notes are on the crystal's structure and ground state.", "The crystal lies 12 meV per atom above another structure of this formula, one from the Materials Project in space group Pnna."]}, "run_times": {"this_property": ["r²SCAN relaxation in a fixed cell, 7 runs (18 atoms, 147 k-points): from 13 s (1 step) to 23 s (5 steps) on 16 vCPUs (AMD EPYC), summing to 2.2 min.", "r²SCAN single point with band energies, 3 runs (18 atoms, 30 k-points, bands at 24 k-points): 14 to 16 s each on 4 vCPUs (AMD EPYC), summing to 46 s.", "Together these used 38 vCPU-minutes."]}}